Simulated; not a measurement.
{"formula": "Ce3AlN", "space_group": "Pm-3m", "property": "Bader charges", "method": {"name": "r²SCAN, with Bader's analysis of the density", "program": "our DFT code", "known_error": "In our tests on over 100 crystals, our DFT code's and VASP's mean charges of an element differed by 0.01 e in the median, and by about 0.3 e at most, in perchlorates, where our DFT code's match a calculation with all the electrons."}, "notes": ["A Bader charge is not an oxidation state: in a salt it's usually smaller, and in an alloy it also counts how the atoms share the space.", "Our own script averages the atoms' charges, and gives any maximum of the density on a bond between two like atoms of a non-metal or metalloid to those atoms.", "Electrons between the atoms, as in an electride, count as an atom's unless the density has a maximum there.", "The remaining notes are on the crystal's structure and ground state.", "r²SCAN leaves the 4f electron of trivalent Ce at the Fermi level, which can make an insulator a metal. A partly filled 4f shell has several states in r²SCAN, and a calculation can end in one that is up to 0.1 eV per atom above the lowest.", "r²SCAN can give a metal moments that are too large, or that the real one lacks, and can choose the wrong order."], "caution": "The crystal's structure or ground state is in some doubt; see the notes after the results.", "structure": {"cell": {"a": 4.912}, "sites": [["Ce", "3c", 0, 0.5, 0.5], ["Al", "1a", 0, 0, 0], ["N", "1b", 0.5, 0.5, 0.5]], "relaxed_in": "r²SCAN", "starting_structure": "a calculated one from the Materials Project"}, "values": {"mean_charges_e": {"Ce": 1.15, "Al": -1.65, "N": -1.79}, "mean_basin_volumes_Å3": {"Ce": 23.4, "Al": 35.4, "N": 13.0}}, "ground_state": {"method": "r²SCAN", "program": "our DFT code", "energy_above_hull_meV_per_atom": 0, "magnetic_order": "ferromagnetic", "kind_of_order_is_decided_in_this_method": false}, "notes_on_the_results": {"notes": ["The remaining notes are on the crystal's structure and ground state.", "The magnetic order is undecided, since the lowest states are too close to rank with confidence."]}, "run_times": {"this_property": ["Our DFT code, r²SCAN single point with Bader charges (5 atoms, 686 k-points, spin-polarised): 30 s on 4 vCPUs (AMD EPYC)."]}}